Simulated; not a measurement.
{"formula": "SrPd4Sn4", "space_group": "I4/m", "property": "orbital make-up of the electronic states", "method": {"name": "r²SCAN, with Löwdin's projections of the states", "program": "our DFT code", "known_error": "In our tests on 61 crystals, our DFT code and VASP agreed within 0.05 eV on a centre and 1 point on a share nine times in ten, but another choice of orbitals often changes a share by 10 to 60% of itself, and typically moves a centre by 0.1 eV, or by 0.3 for an early metal's d and 0.7 for a metal's p."}, "notes": ["Our DFT code projects the states on free atoms' orbitals, made orthogonal by Löwdin's method, and our own script averages over energy, so counts and shares are approximate.", "A shell's centre is the mean energy of the middle 80% of its filled states, over all its element's atoms, and its marks are the means around their 10% and 90% points. Its count includes its share of the bonds, so a formally empty shell has one too.", "Energies are from the Fermi level, and states are counted down to −12 eV, or −17 for Sn 5s and Sn 5p. A shell may have gaps between its marks, so its centre is a mean and needn't be a level. Weight in a distant band can pull a mark far out, and the centre too.", "Densities of states are of both spins, and are converged to about 5%, except beside narrow peaks and in dips. Those at the Fermi level are averaged over about 0.1 eV, so beside a steep edge they take in its tail.", "The rest of the states lies in shells that aren't named, such as most elements' outer s, or in no orbital, as between the atoms. Most metals' empty p shells aren't projected on, so their neighbours' counts and shares take in part of that weight.", "The empty d shell of Sr is projected on for the shares, and not for the counts.", "The d shell of Sr is wide enough to take in part of the neighbours' states, so its weight at the Fermi level can be too high.", "These states are calculated without spin–orbit coupling, which would split Sn 5p."], "values": {"filled_shells": {"Pd 4d": {"electrons_per_atom": 9.4, "centre_eV": -3.77, "lower_mark_eV": -5.2, "upper_mark_eV": -2.6}, "Sn 5s": {"electrons_per_atom": 1.4, "centre_eV": -8.06, "lower_mark_eV": -10.6, "upper_mark_eV": -2.9}, "Sn 5p": {"electrons_per_atom": 2.8, "centre_eV": -3.58, "lower_mark_eV": -7.2, "upper_mark_eV": -1.0}}, "states_at_the_fermi_level_per_eV_per_atom": 0.18, "mean_states_per_eV_per_atom_in_ranges_from_the_fermi_level": {"−1.5 to 0 eV": 0.24, "−0.3 to 0 eV": 0.11, "0 to 0.3 eV": 0.46, "0 to 1.5 eV": 0.45}, "shares_at_the_fermi_level_percent": {"Sn 5p": 39, "Pd 4d": 20, "Sr 4d": 18, "Sn 5s": 11, "the rest": 12}, "states_at_the_fermi_level_per_eV_per_atom_of_its_element": {"Sr 4d": 0.29, "Pd 4d": 0.08, "Sn 5s": 0.046, "Sn 5p": 0.16}}, "structure": {"cell": {"a": 9.128, "c": 5.128}, "sites": [["Sr", "2a", 0, 0, 0], ["Pd", "8h", 0.1757, 0.3221, 0], ["Sn", "8h", 0.1248, 0.6159, 0]], "relaxed_in": "r²SCAN", "starting_structure": "a calculated one from the Alexandria database"}, "ground_state": {"method": "r²SCAN", "program": "our DFT code", "energy_above_hull_meV_per_atom": 94, "magnetic_order": "none"}, "notes_on_the_results": {"notes": ["Within 1.5 eV of the Fermi level the density of states, per eV and atom and averaged over about 0.1 eV, is highest (0.55) at +0.25 eV. Within 1.5 eV of the Fermi level it is lowest (0.11) at −0.10 eV."]}, "run_times": {"this_property": ["Our DFT code, r²SCAN single point with density of states, 2 runs (9 atoms, 8×8×8 k-mesh, 15×15×15 k-mesh for the density of states): 37 to 39 s each on 16 vCPUs (AMD EPYC).", "Of these, the runs added for the analysis of the shells (methods run: r²SCAN) used 9.9 vCPU-minutes.", "Of these, the runs added for the analysis of the Fermi level (methods run: r²SCAN) used 10 vCPU-minutes.", "A calculation may also rest on runs that weren't added for it."]}}